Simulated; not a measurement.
{"formula": "Mg7FeSi4O16", "space_group": "P-1", "property": "lattice thermal conductivity", "of": {"temperature_K": 600}, "method": {"name": "the phonons' Boltzmann equation with three-phonon, four-phonon and isotope scattering but none by spins, and wave-like tunnelling between branches, on forces from r²SCAN+U", "program": "The DFT code, phono3py 4.13 and FourPhonon 1.3, with our own scripts for the force constants", "known_error": "In our test of r²SCAN near 300 K on 44 crystals that are bonded in three dimensions, it lay typically 13% above single crystals' measured values and 50% above polycrystals', and one in ten was off by a factor of 2. None of those was a metal or a magnet, or held hydrogen."}, "notes": ["The crystal is taken as perfectly ordered, and any mixing of its elements on one kind of site, as in a solid solution, would usually lower the conductivity, and greatly if their masses differ widely.", "The conductivity is a mean over directions, for the perfect lattice as it is at 0 K, whether or not that survives to this temperature.", "The force constants were fitted to the forces in 142 randomly displaced supercells, with Born charges found by perturbation theory with PBEsol+U, on the crystal as relaxed in that, with a U of 3.5 eV on Fe.", "The forces are those of the ferromagnetic state that was calculated, at 0 K. Heat that the spins carry is left out, and so is their scattering of phonons. That scattering would lower the lattice's part, above all where the spins are disordered. In our test at 300 K, MnF₂, MnO and MnTe, and NiO and Fe₂O₃ with a U, came out at 0.7 to 1.4 times their measured conductivities, but Cr₂O₃ at 3.4 times.", "The strongest bonds set the cubic forces' share, which says little of a loosely held atom.", "The carriers' medians are weighted by the heat that each mode carries, and that of the free path needn't be the product of the other two. These medians follow whichever modes still carry the heat, so more scattering can raise them.", "The carriers' speed along a direction is only its part that way, and the figures that name no direction are of the mean.", "Branches are counted from the lowest at each wavevector.", "The phonons' mesh has 189 wavevectors, and a listed mode's share of the heat is that of all its equivalent wavevectors together. The modes nearest Γ also stand for the longer waves that the mesh misses, so their shares, and those of the lowest frequencies, depend on the mesh.", "Tunnelling between branches is in the conductivity, and is left out of the shares of the heat and of the medians.", "An element's sites are numbered in the order in which the structure lists them.", "The heat capacity and the diffusivity too are the vibrations' alone.", "Wavevectors q are in the reciprocal axes of the conventional cell.", "The remaining notes are on the crystal's structure and ground state.", "In our tests on oxides, the gap in r²SCAN with a U missed measured ones by 0.5 eV on average, and was about as often too wide as too narrow.", "r²SCAN+U can choose the wrong magnetic order, or give one to a crystal that really has none."], "caution": "The crystal's structure or ground state is in some doubt; see the notes after the results.", "values": {"conductivity_W_per_m_K": 4.2, "conductivity_by_axis_W_per_m_K": {"a": 5.4, "b": 4.8, "c": 2.5}, "isotopically_pure_conductivity_W_per_m_K": 4.3, "conductivity_in_100_nm_grains_W_per_m_K": 3.6, "conductivity_by_axis_within_one_100_nm_grain_W_per_m_K": {"a": 4.5, "b": 4.2, "c": 2.2}, "frequency_below_which_heat_is_carried_in_100_nm_grains_cm-1": {"50%": 115, "90%": 344}, "percent_of_heat_by_the_lowest_three_branches_in_100_nm_grains": 57, "lattice_thermal_diffusivity_mm2_per_s": 1.2, "isochoric_heat_capacity_MJ_per_m3_K": 3.53, "heat_carriers": {"median_free_path_nm": 11, "median_speed_km_per_s": 4.3, "median_lifetime_ps": 2.4, "percent_of_heat_capacity_that_carries_half_the_heat": 0.79}, "heat_carriers_along_the_best_direction": {"median_speed_km_per_s": 3.2, "median_lifetime_ps": 2.4, "percent_of_heat_capacity_that_carries_half_the_heat": 0.54}, "heat_carriers_along_the_worst_direction": {"median_speed_km_per_s": 3.0, "median_lifetime_ps": 3.2, "percent_of_heat_capacity_that_carries_half_the_heat": 0.24}, "frequency_below_which_heat_is_carried_cm-1": {"50%": 99, "90%": 284}, "percent_of_heat_by_frequency_cm-1": {"0 to 100": 50, "100 to 200": 33, "200 to 300": 7, "300 to 400": 3, "400 to 500": 1, "500 to 600": 1, "over 600": 4}, "percent_of_heat_by_branch": {"1": 18, "2": 28, "3": 18, "4": 7, "5": 4, "6": 3, "7 to 84": 23}, "modes_that_carry_the_most_heat": [{"branch": 3, "at": "q = (1/9, 0, 0)", "equivalent_wavevectors": 2, "frequency_cm-1": 76, "speed_km_per_s": 9.5, "lifetime_ps": 10, "percent_of_heat": 6.3}, {"branch": 3, "at": "q = (0, 1/7, 0)", "equivalent_wavevectors": 2, "frequency_cm-1": 66, "speed_km_per_s": 8.0, "lifetime_ps": 8.5, "percent_of_heat": 3.8}, {"branch": 2, "at": "q = (1/9, 1/7, 0)", "equivalent_wavevectors": 2, "frequency_cm-1": 59, "speed_km_per_s": 5.2, "lifetime_ps": 15, "percent_of_heat": 2.6}, {"branch": 2, "at": "q = (1/9, −1/7, 0)", "equivalent_wavevectors": 2, "frequency_cm-1": 60, "speed_km_per_s": 5.2, "lifetime_ps": 14, "percent_of_heat": 2.5}, {"branch": 2, "at": "q = (1/9, 0, 1/3)", "equivalent_wavevectors": 2, "frequency_cm-1": 67, "speed_km_per_s": 4.8, "lifetime_ps": 13, "percent_of_heat": 2.3}, {"branch": 2, "at": "q = (1/9, 0, −1/3)", "equivalent_wavevectors": 2, "frequency_cm-1": 68, "speed_km_per_s": 4.8, "lifetime_ps": 12, "percent_of_heat": 2.3}, {"branch": 1, "at": "q = (0, 1/7, 0)", "equivalent_wavevectors": 2, "frequency_cm-1": 37, "speed_km_per_s": 4.7, "lifetime_ps": 11, "percent_of_heat": 1.7}, {"branch": 1, "at": "q = (1/9, 0, 0)", "equivalent_wavevectors": 2, "frequency_cm-1": 37, "speed_km_per_s": 4.7, "lifetime_ps": 11, "percent_of_heat": 1.6}], "heat_capacity_weighted_anharmonic_linewidth_percent_of_frequency": 3.1, "cubic_forces_at_classical_thermal_displacements_percent_of_harmonic": 20, "four_phonon_percent_of_heat_carrying_phonons_scattering": 9, "tunnelling_percent_of_conductivity": 21}, "structure": {"cell": {"a": 4.771, "b": 5.98, "c": 10.219, "alpha": 89.87, "beta": 89.87, "gamma": 89.7}, "sites": [["Mg", "1a", 0, 0, 0], ["Mg", "1c", 0, 0.5, 0], ["Mg", "1f", 0.5, 0, 0.5], ["Mg", "2i", 0.0095, 0.7494, 0.2757], ["Mg", "2i", 0.493, 0.7506, 0.7784], ["Fe", "1h", 0.5, 0.5, 0.5], ["Si", "2i", 0.0721, 0.2463, 0.4035], ["Si", "2i", 0.4261, 0.2499, 0.9064], ["O", "2i", 0.2107, 0.2469, 0.5519], ["O", "2i", 0.2146, 0.4621, 0.3315], ["O", "2i", 0.2255, 0.029, 0.3367], ["O", "2i", 0.2348, 0.7502, 0.0909], ["O", "2i", 0.2676, 0.7542, 0.5954], ["O", "2i", 0.277, 0.0338, 0.8372], ["O", "2i", 0.2773, 0.249, 0.0531], ["O", "2i", 0.2779, 0.4679, 0.8376]], "relaxed_in": "r²SCAN+U (U = 2.5 eV on Fe)", "starting_structure": "a calculated one from the Materials Project"}, "ground_state": {"method": "r²SCAN+U", "program": "dft", "energy_above_hull_meV_per_atom": 1, "magnetic_order": "ferromagnetic", "kind_of_order_is_decided_in_this_method": false}, "notes_on_the_results": {"notes": ["The conductivity would be 8% higher without four-phonon scattering, and unchanged in the relaxation-time approximation.", "Our own correction for the longest sound waves, which phono3py's mesh samples poorly, gives 12% of the conductivity.", "The grains' walls are taken to scatter every phonon. The conductivity in grains includes 0.89 W/(m K) of tunnelling, which was calculated again with the walls' scattering added to the modes' widths. The values by axis within one grain include tunnelling.", "Tunnelling isn't calculated again for the mean values without four-phonon scattering and with one isotope of each element, but is held at 0.89 W/(m K).", "By the fitted force constants, the lowest optical mode at Γ is 95 cm⁻¹, moving the atoms mostly along b, with 35% of its kinetic energy on O, 29% on Mg, 19% on Fe and 17% on Si (10% on Si2); and the lowest mode of the waves that double the cell, at q = (0, 0, 1/2), is 63 cm⁻¹, moving the atoms mostly along b, with 38% of its kinetic energy on O (10% on O1), 23% on Fe, 21% on Mg (11% on Mg4) and 17% on Si (17% on Si1). A mode can be low because its atoms are heavy, so these shares needn't show which atom is held most loosely.", "A separate calculation of its harmonic spectrum, by frozen waves, found no imaginary mode at its own wavevectors.", "The remaining notes are on the crystal's structure and ground state.", "The magnetic order is undecided, since the lowest states are too close to rank with confidence.", "The gap depends on the order: in r²SCAN+U and on the same k-points, another state, with opposed spins and no net moment, has a gap that is 0.10 eV wider."]}, "run_times": {"this_property": ["Drawing of randomly displaced supercells: 5 s on 4 vCPUs (Intel Xeon).", "r²SCAN+U single point, 146 runs (spin-polarised): from 19 s (84 atoms, 4 k-points) to 3.9 min (112 atoms, 2×2×2 k-mesh) on 16 vCPUs, summing to 2.5 h.", "PBEsol+U single point, 3 runs (28 atoms, spin-polarised): from 13 s to 22 s (both of those: 32 k-points) on 16 vCPUs, summing to 52 s.", "PBEsol+U search for the lowest filling of the orbitals (28 atoms, 12 k-points, spin-polarised, light settings): 36 s on 4 vCPUs (Intel Xeon).", "PBEsol+U relaxation (28 atoms, 32 k-points, spin-polarised, 5 steps): 22 s on 16 vCPUs (Intel Xeon).", "PBEsol+U single point with band energies, 2 runs (28 atoms, 128 k-points, spin-polarised): 20 s (bands at 29 k-points) and 73 s (bands at 139 k-points) on 16 vCPUs.", "PBEsol+U DFPT permittivity and Born charges with their ground state (28 atoms, 32 k-points, further k-points of its own for the field's response, spin-polarised): 3.1 min on 16 vCPUs (Intel Xeon).", "phono3py and FourPhonon, phonon Boltzmann transport with three-phonon scattering and randomly sampled four-phonon processes, after a fit of force constants to given forces (28 atoms, 189 three-phonon q-points): 21 min on 32 vCPUs (AMD EPYC).", "Together these used 53 vCPU-hours."]}}